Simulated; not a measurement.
{"formula": "Cs3Fe2S4", "space_group": "Pnma", "property": "relaxed structure and formation energy", "method": {"name": "r²SCAN+rVV10", "program": "dft", "known_error": "On compounds with a large volume per atom in our tests, it missed measured formation enthalpies by 0.06 eV per atom and volumes by 1.7% on average. Its competing phases and elements may have used any of our builds. Put on one zero, their energies agreed within 0.13 meV per atom in nine of ten, but about one magnetic run in fifty ended in another state."}, "notes": ["A learned potential took the relaxation's first steps, and DFT finished it. No distortion of lower symmetry was looked for, except any that an order of spins or orbitals brings, so the crystal may be unstable against one.", "The hull is built from a list of measured and predicted phases of these elements, in the same method. Most of those were relaxed by a learned potential and then loosely by DFT, which in a few left the potential's cell as it was.", "In our tests the cohesive energies of 22 transition metals missed by 0.4 eV per atom on average, and a compound carries its elements' errors in proportion.", "A label such as Cs1 counts that element's sites, in the structure's order.", "The formation energy is relative to bcc Cs, ferromagnetic bcc Fe and orthorhombic S₈.", "Our list of phases has no other structure of this formula, so none was compared.", "Without a U, the gap in r²SCAN+rVV10 of a compound with moments on an open d shell can be several times too narrow.", "r²SCAN+rVV10 can choose the wrong magnetic order, or give one to a crystal that really has none."], "structure": {"cell": {"a": 7.499, "b": 10.987, "c": 12.93}, "sites": [["Cs", "4c", 0.0113, 0.25, 0.0561], ["Cs", "8d", 0.1045, 0.0294, 0.7868], ["Fe", "8d", 0.0097, 0.6285, 0.5074], ["S", "4c", 0.0431, 0.25, 0.3498], ["S", "4c", 0.3981, 0.25, 0.8719], ["S", "8d", 0.2299, 0.0133, 0.5363]], "relaxed_in": "r²SCAN+rVV10", "before_relaxation": {"source": "a calculated one from the Materials Project", "space_group": "Pnma", "cell": {"a": 7.631, "b": 11.253, "c": 13.048}, "sites": [["Cs", "4c", 0.0116, 0.25, 0.0531], ["Cs", "8d", 0.1083, 0.0291, 0.7876], ["Fe", "8d", 0.0081, 0.6327, 0.5068], ["S", "4c", 0.0456, 0.25, 0.3513], ["S", "4c", 0.4001, 0.25, 0.8718], ["S", "8d", 0.2273, 0.0117, 0.5365]]}}, "values": {"formation_energy_eV_per_atom": -1.155, "energy_above_hull_meV_per_atom": 0, "cohesive_energy_eV_per_atom": 3.88, "band_gap_eV": 1.47, "gap_is_direct": false, "least_direct_gap_eV": 1.5, "density_g_per_cm3": 3.98, "volume_Å3_per_atom": 29.59, "magnetic_order": "antiferromagnetic", "kind_of_order_is_decided_in_this_method": true, "net_moment_μB_per_formula_unit": 0.0, "dimensions_of_bonding": 3, "is_polar": false, "nearest_neighbours_Å": {"Fe–S": 2.27, "Cs–S": 3.38}, "neighbours": {"Cs1": "8 S at 3.49 to 4.17 Å, 2 Cs at 3.78 Å and 4 Fe (2 at 3.88 and 2 at 4.18 Å)", "Cs2": "7 S at 3.38 to 4.13 Å, 3 Cs (1 at 3.78 and 2 at 3.87 Å) and 2 Fe at 4.05 and 4.07 Å [1 more S at 4.90 Å]", "Fe": "4 S (1 at 2.27, 1 at 2.30 and 2 at 2.31 Å) and 2 Fe at 2.67 and 2.83 Å [FeS₄ tetrahedron, angles 103 to 113°]", "S1": "2 Fe at 2.31 Å (71° apart) and 7 Cs at 3.71 to 4.17 Å", "S2": "2 Fe at 2.31 Å (71° apart) and 5 Cs (2 at 3.45, 2 at 3.53 and 1 at 3.75 Å)", "S3": "2 Fe at 2.27 and 2.30 Å (77° apart) and 5 Cs at 3.38 to 3.63 Å"}, "lowest_mixture_of_other_formulas": [{"formula": "Cs4Fe2S5", "space_group": "P-1", "share_of_atoms": 0.815, "formation_energy_eV_per_atom": -1.187, "structure_is_by_analogy": true}, {"formula": "CsFeS2", "space_group": "Immm", "share_of_atoms": 0.148, "formation_energy_eV_per_atom": -1.096, "structure_is_from": "the Materials Project"}, {"formula": "Fe", "share_of_atoms": 0.037}], "energy_above_that_mixture_meV_per_atom": -26}, "notes_on_the_results": {"notes": ["Through its 4 S, Fe shares edges with 2 Fe. That count leaves out Cs.", "The relaxed crystal is itself among the listed phases, one from the Materials Project, and the Materials Project or the COD lists a sample in its space group.", "The band gap is indirect, from the zone-boundary point k = (0.5, 0.5, 0.5) to the zone-boundary point k = (0, 0.5, 0.5). The least direct gap lies at the zone-boundary point k = (0, 0.5, 0.5). Here k is in the reciprocal axes of the conventional cell."]}, "run_times": {"relaxation_and_ground_state": ["The learned potential PET-OMat, first guess at the structure, which DFT may not use (36 atoms): 11 s on 4 vCPUs (AMD EPYC).", "r²SCAN+rVV10 single point, 39 runs: from 14 s (36 atoms, 24 k-points, light settings) to 1.9 min (36 atoms, 40 k-points, spin-polarised) on 16 vCPUs (AMD EPYC), summing to 31 min.", "r²SCAN+rVV10 relaxation, 7 runs (spin-polarised): from 43 s to 2.3 min (both of those: 36 atoms, 24 k-points, 7 steps) on 16 vCPUs (AMD EPYC), summing to 8.7 min.", "r²SCAN+rVV10 single point with band energies, 2 runs (36 atoms, 54 k-points, spin-polarised): 2.0 min (bands at 28 k-points) and 2.2 min (bands at 29 k-points) on 16 vCPUs (AMD EPYC).", "Together these used 12 vCPU-hours."]}}